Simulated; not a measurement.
{"formula": "Ba2AgSe3", "space_group": "Cmcm", "property": "orbital make-up of the electronic states", "method": {"name": "r²SCAN+rVV10, with Löwdin's projections of the states", "program": "our DFT code", "known_error": "In our tests on 61 crystals, our DFT code and VASP agreed within 0.05 eV on a centre and 1 point on a share nine times in ten, but another choice of orbitals often changes a share by 10 to 60% of itself, and typically moves a centre by 0.1 eV, or by 0.3 for an early metal's d and 0.7 for a metal's p."}, "notes": ["Our DFT code projects the states on free atoms' orbitals, made orthogonal by Löwdin's method, and our own script averages over energy, so counts and shares are approximate.", "A shell's centre is the mean energy of the middle 80% of its filled states, over all its element's atoms, and its marks are the means around their 10% and 90% points. Its count includes its share of the bonds, so a formally empty shell has one too.", "Energies are from the Fermi level, and states are counted down to −12 eV, or −17 for Ba 5p and Se 4p. A shell may have gaps between its marks, so its centre is a mean and needn't be a level. Weight in a distant band can pull a mark far out, and the centre too.", "Densities of states are of both spins, and are converged to about 5%, except beside narrow peaks and in dips. Those at the Fermi level are averaged over about 0.1 eV, so beside a steep edge they take in its tail.", "The rest of the states lies in shells that aren't named, such as most elements' outer s, or in no orbital, as between the atoms. Most metals' empty p shells aren't projected on, so their neighbours' counts and shares take in part of that weight.", "The empty d shell of Ba is projected on for the shares, and not for the counts.", "The d shell of Ba is wide enough to take in part of the neighbours' states, so its weight at the Fermi level can be too high.", "These states are calculated without spin–orbit coupling, which would split Ba 5p and Se 4p."], "values": {"filled_shells": {"Ag 4d": {"electrons_per_atom": 9.8, "centre_eV": -3.9, "lower_mark_eV": -4.4, "upper_mark_eV": -2.1}, "Ba 5p": {"electrons_per_atom": 6.0, "centre_eV": -12.26, "lower_mark_eV": -13.0, "upper_mark_eV": -11.2}, "Se 4p": {"electrons_per_atom": 5.1, "centre_eV": -1.46, "lower_mark_eV": -3.7, "upper_mark_eV": -0.3}}, "states_at_the_fermi_level_per_eV_per_atom": 0.62, "mean_states_per_eV_per_atom_in_ranges_from_the_fermi_level": {"−1.5 to 0 eV": 1.15, "−0.3 to 0 eV": 0.94, "0 to 0.3 eV": 0.55, "0 to 1.5 eV": 0.11}, "shares_at_the_fermi_level_percent": {"Se 4p": 80, "Ag 4d": 11, "Ba 5d": 6, "the rest": 4}, "states_at_the_fermi_level_per_eV_per_atom_of_its_element": {"Ag 4d": 0.39, "Ba 5d": 0.11, "Se 4p": 0.99}}, "structure": {"cell": {"a": 4.541, "b": 13.227, "c": 12.352}, "sites": [["Ag", "4c", 0, 0.4639, 0.25], ["Ba", "4a", 0, 0, 0], ["Ba", "4c", 0, 0.7456, 0.25], ["Se", "4c", 0, 0.0634, 0.25], ["Se", "8f", 0, 0.3386, 0.0824]], "relaxed_in": "r²SCAN+rVV10", "starting_structure": "a calculated one from the Alexandria database"}, "ground_state": {"method": "r²SCAN+rVV10", "program": "our DFT code", "energy_above_hull_meV_per_atom": 119, "magnetic_order": "none"}, "notes_on_the_results": {"notes": ["Within 1.5 eV of the Fermi level the density of states, per eV and atom and averaged over about 0.1 eV, is highest (1.59) at −0.95 eV. It stays above half of that from −1.88 to −0.68 eV, which reaches beyond those 1.5 eV. Within 1.5 eV of the Fermi level it is lowest (0.000) at +1.35 eV."]}, "run_times": {"this_property": ["Our DFT code, r²SCAN+rVV10 single point with density of states, 2 runs (12 atoms, 192 k-points, 1,350-point k-mesh for the density of states): 87 s to 1.7 min each on 16 vCPUs (Intel Xeon).", "Of these, the runs added for the analysis of the shells (methods run: r²SCAN+rVV10) used 27 vCPU-minutes.", "Of these, the runs added for the analysis of the Fermi level (methods run: r²SCAN+rVV10) used 23 vCPU-minutes.", "A calculation may also rest on runs that weren't added for it."]}}